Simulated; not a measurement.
{"formula": "Mg4ZnIn7", "space_group": "P-3m1", "property": "orbital make-up of the electronic states", "method": {"name": "r²SCAN, with Löwdin's projections of the states", "program": "our DFT code", "known_error": "In our tests on 61 crystals, our DFT code and VASP agreed within 0.05 eV on a centre and 1 point on a share nine times in ten, but another choice of orbitals often changes a share by 10 to 60% of itself, and typically moves a centre by 0.1 eV, or by 0.3 for an early metal's d and 0.7 for a metal's p."}, "notes": ["Our DFT code projects the states on free atoms' orbitals, made orthogonal by Löwdin's method, and our own script averages over energy, so counts and shares are approximate.", "A shell's centre is the mean energy of the middle 80% of its filled states, over all its element's atoms, and its marks are the means around their 10% and 90% points. Its count includes its share of the bonds, so a formally empty shell has one too.", "In our tests against measurement (in arXiv:1505.05245 and arXiv:2007.11150), r²SCAN put the d states of Zn and Cd 1.6 to 3.2 eV too high.", "Energies are from the Fermi level, and states are counted down to −17 eV. A shell may have gaps between its marks, so its centre is a mean and needn't be a level. Weight in a distant band can pull a mark far out, and the centre too.", "Densities of states are of both spins, and are converged to about 5%, except beside narrow peaks and in dips. Those at the Fermi level are averaged over about 0.1 eV, so beside a steep edge they take in its tail.", "The rest of the states lies in shells that aren't named, such as most elements' outer s, or in no orbital, as between the atoms. Most metals' empty p shells aren't projected on, so their neighbours' counts and shares take in part of that weight.", "These states are calculated without spin–orbit coupling, which would split In 5p."], "structure": {"cell": {"a": 3.387, "c": 28.048}, "sites": [["Mg", "2d", "1/3", "2/3", 0.1591], ["Mg", "2d", "1/3", "2/3", 0.4164], ["Zn", "1a", 0, 0, 0], ["In", "1b", 0, 0, 0.5], ["In", "2c", 0, 0, 0.2439], ["In", "2d", "1/3", "2/3", 0.6685], ["In", "2d", "1/3", "2/3", 0.9256]], "relaxed_in": "r²SCAN", "starting_structure": "a calculated one from the Alexandria database"}, "values": {"filled_shells": {"Zn 3d": {"electrons_per_atom": 10.0, "centre_eV": -7.72, "lower_mark_eV": -8.0, "upper_mark_eV": -7.5}, "In 5s": {"electrons_per_atom": 1.4, "centre_eV": -5.12, "lower_mark_eV": -8.6, "upper_mark_eV": -1.3}, "In 5p": {"electrons_per_atom": 2.4, "centre_eV": -3.26, "lower_mark_eV": -7.4, "upper_mark_eV": -0.7}}, "states_at_the_fermi_level_per_eV_per_atom": 0.34, "mean_states_per_eV_per_atom_in_ranges_from_the_fermi_level": {"−1.5 to 0 eV": 0.36, "−0.3 to 0 eV": 0.3, "0 to 0.3 eV": 0.41, "0 to 1.5 eV": 0.42}, "shares_at_the_fermi_level_percent": {"In 5p": 59, "In 5s": 19, "the rest": 22}, "states_at_the_fermi_level_per_eV_per_atom_of_its_element": {"Zn 3d": 0.009, "In 5s": 0.11, "In 5p": 0.34}}, "ground_state": {"method": "r²SCAN", "program": "our DFT code", "energy_above_hull_meV_per_atom": 62, "magnetic_order": "none"}, "notes_on_the_results": {"notes": ["Within 1.5 eV of the Fermi level the density of states, per eV and atom and averaged over about 0.1 eV, is highest (0.47) at +1.35 eV. Within 1.5 eV of the Fermi level it is lowest (0.29) at −0.15 eV."]}, "run_times": {"this_property": ["Our DFT code, r²SCAN single point with density of states (12 atoms, 432 k-points, 1,452-point k-mesh for the density of states): 25 s on 16 vCPUs (AMD EPYC)."]}}